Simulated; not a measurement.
{"formula": "MgZn3S4", "space_group": "P-43m", "property": "surface energy and band edges", "of": {"face": "(2 1 0)", "terminations": ["Mg (out of MgZn), with half a plane of S at 0.62 Å, half a plane of Zn at 1.22 Å and 2 S at 1.85 Å beneath it as cut", "half a plane of Zn, with half a plane of S at 0.66 Å, Zn (out of MgZn) at 1.22 Å and 2 S at 1.82 Å beneath it as cut"]}, "method": {"name": "r²SCAN on a slab, with HSE06 for the band edges that are marked so", "program": "dft", "known_error": "In our tests on ten faces, ionisation energies were on average 0.4 eV off in HSE06 and 0.8 in r²SCAN, and up to 1.1 and 1.7 too low (MgO), and seven faces' affinities 0.3 and 0.4 eV off on average, and up to 0.9 and 1.2; the surface energy is untested."}, "notes": ["The cut isn't flat, but goes round some atoms.", "The cut breaks 7.5 Zn–S (2.34 Å) and 4.5 Mg–S (2.42 Å) bonds per nm², for the two new faces together.", "The slab's two sides differ, so its energy and stress are their means, and any pair of numbers is in the order of the terminations.", "The slab is bare and stoichiometric. A learned potential (PET-OMat) chose its cut and starting positions, from which r²SCAN relaxed it, with its middle held. A reconstruction may have been missed.", "The remaining notes are on the crystal's structure and ground state.", "The gap in r²SCAN is typically 20 to 30% too narrow, by our tests."], "caution": "Some of these results are doubtful; see the notes after them.", "values": {"mean_surface_energy_J_per_m2": 0.73, "ionisation_energy_eV": [6.37, 6.18], "electron_affinity_eV": [3.43, 3.24], "ionisation_energy_hse06_eV": [6.83, 6.6], "electron_affinity_hse06_eV": [3.26, 3.02], "mean_tensile_surface_stress_averaged_over_directions_N_per_m": 0.2, "outer_atoms_move_out_from_slab_middle_A": [{"Mg": -1.92}, {"Zn": -1.09}]}, "structure": {"cell": {"a": 5.458}, "sites": [["Mg", "1a", 0, 0, 0], ["Zn", "3c", 0, 0.5, 0.5], ["S", "4e", 0.2562, 0.2562, 0.2562]], "relaxed_in": "r²SCAN", "starting_structure": "a calculated one from the Materials Project", "slab": {"atoms": 64, "thickness_A": 19.5, "surface_cell": {"a": 5.46, "b": 12.2, "gamma": 90.0}}}, "ground_state": {"method": "r²SCAN", "program": "dft", "energy_above_hull_meV_per_atom": 19, "magnetic_order": "none"}, "notes_on_the_results": {"notes": ["Relaxing forms new Mg–S bonds of 2.55 Å in place of severed ones.", "It moves Mg atoms by up to 2.6 Å, so the values are of a face that has rearranged, and may no longer end as it was cut."]}, "run_times": {"this_property": ["The learned potential PET-OMat, first guess at the structure, which DFT may not use (8 atoms): 9 s on 4 vCPUs (Intel Xeon).", "The learned potential PET-OMat, screening and relaxations of candidate slabs, 3 runs (at most 128 atoms): from 34 s (1 face) to 2.3 min (9 faces) on 16 vCPUs (AMD EPYC), summing to 3.9 min.", "r²SCAN single point, 5 runs (cell with vacuum): from 20 s (40 atoms, 12 k-points) to 44 s (64 atoms, 8 k-points) on 16 vCPUs (AMD EPYC), summing to 2.7 min.", "r²SCAN single point, 9 runs: from 8 s (8 atoms, 80 k-points) to 31 s (24 atoms, 12 k-points, cell with vacuum) on 4 vCPUs (AMD EPYC), summing to 2.5 min.", "r²SCAN relaxation in a fixed cell, 6 runs (cell with vacuum): from 8 s (24 atoms, 9 k-points, 3 steps) to 50 s (64 atoms, 6 k-points, 5 steps) on 16 vCPUs (AMD EPYC), summing to 2.5 min.", "r²SCAN single point with band energies, 3 runs (cell with vacuum): from 31 s (32 atoms, 16 k-points, bands at 20 k-points) to 2.0 min (64 atoms, 8 k-points, bands at 22 k-points) on 16 vCPUs (AMD EPYC), summing to 3.1 min.", "r²SCAN single point with band energies (8 atoms, 54 k-points, bands at 1 k-point): 6 s on 4 vCPUs (AMD EPYC).", "HSE06 single point with band energies (8 atoms, 54 k-points, bands at 1 k-point): 15 s on 16 vCPUs (AMD EPYC).", "HSE06 single point, 3 runs (cell with vacuum): from 2.1 min (24 atoms, 9 k-points) to 3.8 min (40 atoms, 3 k-points) on 16 vCPUs (AMD EPYC), summing to 8.7 min.", "Together these used 5.8 vCPU-hours.", "These runs were for 3 cuts of its faces together."]}}